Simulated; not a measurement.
{"formula": "La3Pd3Al8", "space_group": "Immm", "property": "relaxed structure and formation energy", "method": {"name": "r²SCAN", "program": "dft", "known_error": "On alloys and other crystals with few anions or none in our tests, it missed measured formation enthalpies by 0.05 eV per atom and volumes by 1.5% on average. Its competing phases and elements may have used any of our builds. Put on one zero, their energies agreed within 0.13 meV per atom in nine of ten, but about one magnetic run in fifty ended in another state."}, "notes": ["A learned potential took the relaxation's first steps, and DFT finished it. No distortion of lower symmetry was looked for, except any that an order of spins or orbitals brings, so the crystal may be unstable against one.", "The hull is built from a list of measured and predicted phases of these elements, in the same method. Most of those were relaxed by a learned potential and then loosely by DFT, which in a few left the potential's cell as it was.", "In our tests the cohesive energies of 22 transition metals missed by 0.4 eV per atom on average, and a compound carries its elements' errors in proportion.", "The states at the Fermi level are averaged over about 0.1 eV.", "A label such as La1 counts that element's sites, in the structure's order.", "The formation energy is relative to double hcp La, fcc Pd (ferromagnetic in r²SCAN, unlike the real metal; the moments lower that metal by about 10 meV per Pd atom) and fcc Al.", "Our list of phases has no other structure of this formula, so none was compared."], "values": {"formation_energy_eV_per_atom": -0.693, "energy_above_hull_meV_per_atom": 68, "cohesive_energy_eV_per_atom": 4.47, "band_gap_eV": 0.0, "states_at_fermi_level_per_eV_per_atom": 0.39, "unenhanced_sommerfeld_coefficient_mJ_per_K2_per_mol_of_atoms": 0.93, "density_g_per_cm3": 5.57, "volume_Å3_per_atom": 20.29, "magnetic_order": "none", "dimensions_of_bonding": 3, "is_polar": false, "nearest_neighbours_Å": {"Pd–Al": 2.55, "La–Pd": 3.2, "La–Al": 3.22}, "neighbours": {"La1": "12 Al (4 at 3.23 and 8 at 3.37 Å), 4 Pd at 3.62 Å and 2 La at 3.96 Å", "La2": "4 Pd (2 at 3.20 and 2 at 3.22 Å), 12 Al (8 at 3.22 to 3.25 and 4 at 3.69 to 3.79 Å) and 1 La at 3.96 Å", "Pd1": "4 Al at 2.68 Å, 4 Pd at 3.16 Å and 4 La at 3.20 Å", "Pd2": "6 Al (2 at 2.55 and 4 at 2.67 Å), 2 Pd at 3.16 Å and 4 La (2 at 3.22 and 2 at 3.62 Å)", "Al1": "3 Pd (2 at 2.67 and 1 at 2.68 Å), 4 Al (2 at 2.73, 1 at 2.81 and 1 at 2.97 Å) and 3 La (1 at 3.23 and 2 at 3.25 Å)", "Al2": "1 Pd at 2.55 Å, 4 Al (2 at 2.73, 1 at 2.81 and 1 at 2.84 Å) and 5 La (2 at 3.22, 2 at 3.37 and 1 at 3.69 Å)"}, "lowest_mixture_of_other_formulas": [{"formula": "La3Pd2Al7", "space_group": "R-3m", "share_of_atoms": 0.429, "formation_energy_eV_per_atom": -0.714, "structure_is_from": "Alexandria"}, {"formula": "LaPdAl3", "space_group": "I4mm", "share_of_atoms": 0.357, "formation_energy_eV_per_atom": -0.747, "structure_is_from": "Alexandria"}, {"formula": "LaPd2Al3", "space_group": "P6/mmm", "share_of_atoms": 0.214, "formation_energy_eV_per_atom": -0.877, "structure_is_from": "the Materials Project"}], "energy_above_that_mixture_meV_per_atom": 68}, "structure": {"cell": {"a": 4.438, "b": 10.199, "c": 12.549}, "sites": [["La", "2a", 0, 0, 0], ["La", "4i", 0, 0, 0.3158], ["Pd", "2d", 0.5, 0, 0.5], ["Pd", "4h", 0, 0.22, 0.5], ["Al", "8l", 0, 0.2815, 0.1181], ["Al", "8l", 0, 0.361, 0.3322]], "relaxed_in": "r²SCAN", "before_relaxation": {"source": "a calculated one from the Alexandria database", "space_group": "Immm", "cell": {"a": 4.453, "b": 10.156, "c": 12.633}, "sites": [["La", "2a", 0, 0, 0], ["La", "4i", 0, 0, 0.3142], ["Pd", "2d", 0.5, 0, 0.5], ["Pd", "4h", 0, 0.2184, 0.5], ["Al", "8l", 0, 0.2819, 0.12], ["Al", "8l", 0, 0.362, 0.3331]]}}, "notes_on_the_results": {"notes": ["No lower state came from starting with parallel spins."]}, "run_times": {"relaxation_and_ground_state": ["The learned potential PET-MAD, first guess at the structure, which DFT may not use (14 atoms): 9 s on 4 vCPUs (AMD EPYC).", "r²SCAN single point, 2 runs (14 atoms): 13 s (135 k-points, light settings) and 18 s (45 k-points, spin-polarised) on 4 vCPUs.", "r²SCAN single point, 3 runs (14 atoms): from 7 s (324 k-points) to 9 s (135 k-points, spin-polarised, light settings) on 16 vCPUs (AMD EPYC), summing to 23 s.", "r²SCAN relaxation (14 atoms, 135 k-points, 5 steps): 13 s on 16 vCPUs (AMD EPYC).", "r²SCAN single point with band energies (14 atoms, 160 k-points, bands at 135 k-points): 16 s on 16 vCPUs (AMD EPYC).", "Together these used 17 vCPU-minutes."]}}